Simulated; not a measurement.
{"formula": "NiF2", "space_group": "P4_2/mnm", "property": "sound speeds, the Debye temperature, and rough estimates of the thermal conductivity", "method": {"name": "Christoffel's equation for sound, starting from the crystal as relaxed in optB86b-vdW", "program": "VASP 6.6.1", "run_in": "optB86b-vdW", "by_quantity": ["Debye temperature, longitudinal speed of sound, transverse speed of sound: optB86b-vdW, from the elastic constants"], "in_general": "The elastic constants, from strained cells in the ground state's own method, give the speeds and the Debye temperature. Cahill's model gives the conductivity of a glass, and Slack's formula a rough one for the crystal, with no scattering calculated and the anharmonicity guessed from Poisson's ratio. In our test on 51 measured crystals, with r²SCAN's elastic constants, Slack's was typically off by a factor of 2.6, either way. The ground state's own program gives the stresses. Our own scripts fit the elastic constants to them, and apply the published formulas."}, "values": {"longitudinal_sound_speed_of_a_polycrystal_in_km/s": 5.88, "shear_sound_speed_of_a_polycrystal_in_km/s": 2.73, "Debye_mean_of_the_sound_speeds_in_km/s": 2.98, "highest_sound_speed_in_any_direction_in_km/s": 6.76, "lowest_sound_speed_in_any_direction_in_km/s": 1.34, "acoustic_impedance_of_a_polycrystal_in_MRayl": 28.2, "Debye_temperature_from_the_elastic_constants_in_K": 397, "least_lattice_thermal_conductivity_at_300_K_by_Cahill's_model_in_W/(m_K)": 1.08, "lattice_thermal_conductivity_at_300_K_by_Slack's_formula_in_W/(m_K)": 2.7}, "structure": {"cell": {"a": 4.662, "c": 3.08}, "sites": [["Ni", "2a", 0, 0, 0], ["F", "4f", 0.3029, 0.3029, 0]], "relaxed_in": "optB86b-vdW", "starting_structure": "a measured one from the Crystallography Open Database"}, "notes_on_the_results": {"notes": ["Sound, from the elastic constants by VASP's optB86b-vdW: in a polycrystal 5.88 km/s lengthwise and 2.73 in shear, from a bulk modulus of 118 GPa, a shear modulus of 35.9 GPa and a density of 4.80 g/cm³. Its acoustic impedance is 28.2 MRayl.", "The three waves' speeds in km/s are 5.26, 4.45 and 2.87 along a; 6.59, 2.87 and 2.87 along c. Over all directions they range from 1.34 to 6.76.", "Debye temperature: 397 K, from a mean speed of 2.98 km/s, which is over the single crystal's directions and weights the slowest waves most.", "Cahill's model gives 1.08 W/(m K) at 300 K for the conductivity that its lattice would have as a glass, which is roughly the least that it could have.", "Slack's formula gives 2.7 W/(m K) at 300 K, for 6 atoms in the primitive cell and a Grüneisen parameter of 2.24, which is only guessed from Poisson's ratio, 0.36. No scattering of phonons was calculated."]}, "run_times": {"this_calculation": ["The learned potential PET-OMat, finite-difference Hessian to precondition DFT's relaxation, 5 runs (6 atoms): 8 to 9 s each on 4 vCPUs (AMD EPYC), summing to 42 s.", "VASP, optB86b-vdW relaxation in a fixed cell for the elastic constants, 5 runs (6 atoms, 300 k-points, spin-polarised): from 90 s (2 steps) to 4.1 min (3 steps) on 16 vCPUs, summing to 15 min.", "Together these used 4.1 vCPU-hours."]}}